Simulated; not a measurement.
{"formula": "ZrC", "space_group": "Fm-3m", "property": "the elastic constants, and the bulk, shear and Young's moduli", "method": {"name": "small strains, starting from the crystal as relaxed in r²SCAN+rVV10", "program": "our DFT code", "run_in": "r²SCAN+rVV10", "as_run": ["Our DFT code strained the relaxed crystal, in r²SCAN+rVV10."], "in_general": "The cell is strained slightly along each independent direction, its atoms are relaxed, and the elastic constants are read from the stresses, in the ground state's own method and magnetic order. The moduli are Hill's means for a dense polycrystal at 0 K. They say how a perfect crystal gives at first, and nothing of when it yields or breaks. Our DFT code, VASP or ABINIT gives the forces and stresses, and our own scripts fit the constants to them. Outside our DFT code they also relax the atoms, and they correct VASP's stress for its cutoff."}, "notes": ["Our DFT code strained the relaxed crystal, in r²SCAN+rVV10."], "structure": {"cell": {"a": 4.703}, "sites": [["Zr", "4a", 0, 0, 0], ["C", "4b", 0.5, 0.5, 0.5]], "relaxed_in": "r²SCAN+rVV10", "starting_structure": "a measured one from the Crystallography Open Database"}, "values": {"bulk_modulus_in_GPa": 234, "shear_modulus_in_GPa": 174, "Young's_modulus_in_GPa": 418}, "notes_on_the_results": {"notes": ["Elastic constants in GPa (atoms relaxed under strains of about 2%): C₁₁ = 484, C₁₂ = 109, C₄₄ = 165.", "A polycrystal, by Hill's mean: bulk modulus 234 GPa, shear modulus 174 GPa, Young's modulus 418 GPa, Poisson's ratio 0.20."]}, "run_times": {"this_calculation": ["Our DFT code, r²SCAN+rVV10 relaxation in a fixed cell for the elastic constants, 2 runs (2 atoms, 25×25×25 k-mesh, 1 step): 8 to 12 s each on 16 vCPUs (Intel Xeon)."]}}